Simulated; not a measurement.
{"formula": "AsPS3", "space_group": "Ima2", "property": "spin–orbit splittings at the band edges", "method": {"name": "r²SCAN with spin–orbit coupling", "program": "dft", "known_error": "In our tests on 11 semiconductors with no atom heavier than tellurium, r²SCAN's split-off energies were typically 5% under the measured ones (in Carrier and Wei, arXiv:cond-mat/0403409), while its gaps are usually too narrow, and its spin splittings have had only one test against measurement (Sakano et al., arXiv:1205.3005)."}, "notes": ["The bands, and so the gap, were made self-consistent with spin–orbit coupling, with no atom moved.", "Coordinates of k are in the reciprocal axes of the conventional cell.", "The remaining notes are on the crystal's structure and ground state.", "The gap in r²SCAN+rVV10 is typically 20 to 30% too narrow, by our tests."], "values": {"r²SCAN_gap_without_the_coupling_eV": 1.83, "r²SCAN_gap_with_the_coupling_eV": 1.83, "valence_top_at": "Γ", "conduction_bottom_at": "zone-boundary point k = (1, 0, 0)", "valence_spin_splitting_meV": 0, "valence_spin_splitting_coefficient_α_eV_Å": 0.08, "conduction_spin_splitting_meV": 0, "conduction_spin_splitting_coefficient_α_eV_Å": 0.1}, "structure": {"cell": {"a": 13.107, "b": 6.995, "c": 7.409}, "sites": [["As", "4b", 0.25, 0.0749, 0], ["P", "4b", 0.25, 0.0968, 0.4075], ["S", "4b", 0.25, 0.6023, 0.0879], ["S", "8c", 0.1278, 0.095, 0.2215]], "relaxed_in": "r²SCAN+rVV10", "starting_structure": "a calculated one from the Alexandria database"}, "ground_state": {"method": "r²SCAN+rVV10", "program": "dft", "energy_above_hull_meV_per_atom": 155, "magnetic_order": "none"}, "notes_on_the_results": {"notes": ["Without the coupling, neither edge is a threefold level that lies clear of the other bands, so no split-off energy is given.", "Spins at the valence edge: the band's two branches lie within 1 meV of each other. Near Γ they part by 2αk, with a linear coefficient α of 0.08 eV Å along [0 1 0] and next to nothing across it. The spins keep mostly to one axis, along [1 0 0]. Their component along it makes up 100% of their squared length, with each direction of k weighted by its splitting squared. Rashba's pattern makes up 54% of the spins' squared length, with the same weights.", "Spins at the conduction edge: the band's two branches lie within 1 meV of each other. Near the zone-boundary point k = (1, 0, 0) they part by 2αk, with a linear coefficient α of 0.10 eV Å along [0 1 0] and next to nothing across it. The spins keep mostly to one axis, along [1 0 0]. Their component along it makes up 96% of their squared length, with each direction of k weighted by its splitting squared. Rashba's pattern makes up 31% of the spins' squared length, with the same weights."]}, "run_times": {"this_property": ["r²SCAN single point, 2 runs (10 atoms): 11 s (32 k-points) and 21 s (135 k-points) on 4 vCPUs (AMD EPYC).", "r²SCAN single point with band energies, 2 runs (10 atoms, 32 k-points): 10 s (bands at 8 k-points) and 18 s (bands at 46 k-points) on 4 vCPUs (AMD EPYC).", "r²SCAN+SOC single point with band energies (10 atoms, 32 k-points, with a search for the band edges over many further k-points): 31 s on 16 vCPUs (AMD EPYC).", "Together these used 12 vCPU-minutes."]}}